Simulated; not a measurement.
{"formula": "SrAg2GeS4", "space_group": "I222", "property": "second-order optical susceptibility", "method": {"name": "r²SCAN perturbation theory to third order, for the electrons at low frequency with the ions held", "program": "The DFT code, with our own scripts for the figures over directions", "known_error": "In our tests on CdTe, ZnGeP₂, GaAs and ZnO, whose gaps in r²SCAN are under 1.5 eV, the largest entries were 1.2, 1.2, 1.35 and 3.2 times those measured with infrared light (ZnO's by Zu et al., arXiv:2304.14532), and a smaller entry was far rougher."}, "notes": ["The response has local fields but no excitons, and keeps r²SCAN's own gap, which is about 0.8 eV on its k-mesh, though a mesh can miss the band edges.", "d is half of χ⁽²⁾, in Voigt's notation with x, y and z along a, b and c. Symmetry, and Kleinman's at low frequency, gives the entries that aren't listed, and all change sign in the inverted crystal.", "A powder's d is Kurtz and Perry's root mean square over orientations, which ignores phase matching. The largest d is a size, without its sign.", "The remaining notes are on the crystal's structure and ground state.", "r²SCAN puts Cu's and Ag's filled d levels too high, so such a compound's gap is typically 0.6 to 1.1 eV too narrow, and can close."], "values": {"powder_d_pm_per_V": 5.37, "largest_d_with_pump_and_harmonic_polarised_alike_pm_per_V": 7.33, "light_polarised_for_that_d": "at θ = 55° from z and φ = 45° from x", "d_pm_per_V": {"d14": 6.35}, "refractive_indices_for_light_polarised": {"along a": 2.569, "along b": 2.499, "along c": 2.324}, "miller_ratio_pm_per_V": 0.041}, "structure": {"cell": {"a": 6.799, "b": 6.93, "c": 7.682}, "sites": [["Ag", "4i", 0, 0, 0.3013], ["Sr", "2b", 0.5, 0, 0], ["Ge", "2d", 0, 0.5, 0], ["S", "8k", 0.189, 0.3126, 0.8355]], "relaxed_in": "r²SCAN", "starting_structure": "a calculated one, made by putting other elements into a structure from the Materials Project or the Crystallography Open Database and relaxing it with the learned potential PET-OMat"}, "ground_state": {"method": "r²SCAN", "program": "dft", "energy_above_hull_meV_per_atom": 0, "magnetic_order": "none"}, "notes_on_the_results": {"notes": ["Miller's ratio is the powder's d over the cube of the mean linear susceptibility. The run bounds its own numerical error at 0.01 pm/V in an entry of d."]}, "run_times": {"this_property": ["r²SCAN DFPT Raman tensors and χ⁽²⁾ with their ground state (8 atoms, 4×4×4 k-mesh, 8×8×8 k-mesh for the density and further k-points of its own for the field's response): 5.3 min on 16 vCPUs (AMD EPYC)."]}}